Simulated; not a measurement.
{"formula": "RuP4", "space_group": "P-1", "property": "relaxed structure and ground state", "method": {"name": "MS2", "program": "VASP 6.6.1", "in_general": "The crystal is relaxed with density functional theory in VASP, a plane-wave PAW code, using MS2, a meta-GGA functional, with spin. DFT starts from a learned potential's guess (PET-MAD or PET-OMat) where that lies near the starting structure, and from the starting structure too where the guess goes far. A few collinear magnetic orders are tried wherever a moment survives, and the relaxation keeps the starting symmetry unless such an order lowers it. All this is at 0 K, for perfectly ordered crystals, without zero-point energy, spin–orbit coupling, a Hubbard U or long-range dispersion forces. VASP gives the energies, forces and stresses, and our own optimiser moves the atoms and the cell, with the stress corrected for the finite cutoff. In our tests, runs on one structure settled in states up to 0.17 eV per atom apart, and volumes were up to 8% too small."}, "structure": {"cell": {"a": 4.721, "b": 7.16, "c": 7.524, "alpha": 111.14, "beta": 90.42, "gamma": 100.37}, "sites": [["Ru", "1a", 0, 0, 0], ["Ru", "2i", 0.0578, 0.6269, 0.3287], ["P", "2i", 0.1814, 0.1621, 0.7855], ["P", "2i", 0.2075, 0.7036, 0.8746], ["P", "2i", 0.2746, 0.427, 0.4509], ["P", "2i", 0.3426, 0.916, 0.5642], ["P", "2i", 0.3944, 0.1697, 0.2331], ["P", "2i", 0.4031, 0.6316, 0.0974]], "relaxed_in": "MS2", "starting_structure": "a measured one from the Crystallography Open Database", "before_relaxation": {"space_group": "P-1", "cell": {"a": 4.713, "b": 7.145, "c": 7.519, "alpha": 111.08, "beta": 90.35, "gamma": 100.48}, "sites": [["Ru", "1a", 0, 0, 0], ["Ru", "2i", 0.0583, 0.6206, 0.3286], ["P", "2i", 0.178, 0.1622, 0.7852], ["P", "2i", 0.2048, 0.7039, 0.8751], ["P", "2i", 0.2729, 0.4271, 0.4511], ["P", "2i", 0.3405, 0.9144, 0.563], ["P", "2i", 0.3914, 0.1679, 0.2315], ["P", "2i", 0.4021, 0.6317, 0.099]]}}, "values": {"volume_Å3_per_atom": 15.51, "density_g_per_cm3": 4.82, "formation_energy_eV_per_atom": -0.486, "band_gap_eV": 1.63, "least_direct_gap_eV": 1.8, "magnetic_order": "none"}, "measured": ["Measured at an unlisted temperature: a = 4.713 Å, b = 7.145 Å, c = 7.519 Å, α = 111.08°, β = 90.35° and γ = 100.48° (Braun and Jeitschko, Zeitschrift für anorganische und allgemeine Chemie 445, 157, 1978; COD 1534314). The relaxed volume is 0.4% larger. In the measured cell, the relaxed fractional coordinates put every atom within 0.05 Å of its measured place."], "notes_on_the_results": {"notes": ["Relaxed RuP₄: space group P-1, 15 atoms in the primitive cell, 15.51 Å³ per atom, 4.82 g/cm³", "Neighbours: Ru1 and Ru2 have 6 P at 2.33 to 2.42 Å [RuP₆ octahedron, angles 78 to 99°]. P1, P2 and P3 have 2 P at 2.15 to 2.23 Å and 2 Ru at 2.33 to 2.42 Å. P4, P5 and P6 have 3 P at 2.15 to 2.28 Å and 1 Ru at 2.36 to 2.40 Å. The shortest Ru–Ru distance is 3.64 Å.", "Formation energy: −0.486 eV per atom, from hcp Ru (space group P6_3/mmc) and black P (space group Cmce; measured enthalpies usually start from red P or else from white P, which lies higher).", "Magnetism: no moments survive from a start with parallel spins.", "Band gap (MS2): 1.63 eV, indirect, from a point near k = (−0.25, 0.38, 0.25) to a point near k = (−0.19, 0.06, 0.36). At their nearest, the two edges' k-points lie 0.29 Å⁻¹ apart. The least direct gap is 1.80 eV, at a point near k = (−0.22, 0.28, 0.22). Here k is in the reciprocal axes of the conventional cell."]}, "run_times": {"this_calculation": ["VASP, MS2 single point (15 atoms, 24 k-points, spin-polarised, light settings): 3.2 min on 4 vCPUs (AMD EPYC).", "VASP, MS2 single point (15 atoms, 96 k-points): 2.1 min on 16 vCPUs (AMD EPYC).", "The learned potential PET-OMat, finite-difference Hessian to precondition DFT's relaxation, 2 runs (15 atoms): 11 to 12 s each on 4 vCPUs (AMD EPYC).", "VASP, MS2 relaxation, 2 runs (15 atoms): 2.5 min (24 k-points, 4 steps) and 7.9 min (96 k-points, 3 steps) on 16 vCPUs (AMD EPYC).", "VASP, MS2 single point with band energies (15 atoms, 45 k-points, bands at 337 k-points): 10 min on 16 vCPUs (Intel Xeon).", "Together these used 6.2 vCPU-hours."]}}